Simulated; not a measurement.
{"formula": "AgGaAl4S8", "space_group": "P-42m", "property": "Pockels effect", "method": {"name": "r²SCAN perturbation theory for χ⁽²⁾, the Raman tensors, the Born charges and the vibrations at Γ, in a clamped cell at 0 K and at low optical frequency", "program": "The DFT code, with our own scripts for combining those by Veithen, Gonze and Ghosez's formula", "known_error": "In our tests on ten bulk crystals with gaps over 1.5 eV in r²SCAN, a main entry was typically 16% from the measured one and 0.6 to 1.3 times it, but three or four times off against films of AlN and GaN, and other entries were rougher."}, "notes": ["r is in Voigt's notation, with x, y and z along a, b and c. Symmetry gives the entries that aren't listed, and all change sign in the inverted crystal.", "Each largest value is over all polarisations of the light and directions of the field. The field's sense, which isn't given, is the one that makes r positive, and its parts' signs follow that.", "A field E changes the refractive index n by −n³rE/2.", "The remaining notes are on the crystal's structure and ground state.", "r²SCAN puts Cu's and Ag's filled d levels too high, so such a compound's gap is typically 0.6 to 1.1 eV too narrow, and can close."], "values": {"largest_r_pm_per_V": 1.52, "largest_n3r_pm_per_V": 16.3, "largest_n3r_over_the_permittivity_along_the_field_pm_per_V": 2.2, "of_the_largest_r": {"light_polarised": "at θ = 56° from z and φ = 45° from x", "field": "at θ = 53° from z and φ = 45° from x", "electrons_part_pm_per_V": 1.18, "ions_part_pm_per_V": 0.34, "clamped_permittivity_along_the_field": 7.44, "vibrations_that_give_most": [{"frequency_cm-1": 228, "part_pm_per_V": 0.2, "kinetic_energy": "76% on S and 19% on Al"}, {"frequency_cm-1": 188, "part_pm_per_V": 0.2, "kinetic_energy": "73% on S and 25% on Al"}, {"frequency_cm-1": 167, "part_pm_per_V": 0.18, "kinetic_energy": "55% on Ga and 41% on S"}]}, "r_pm_per_V": {"r63": 1.35, "r41": 1.3}, "electrons_parts_pm_per_V": {"r63": 1.05, "r41": 1.01}, "ions_parts_pm_per_V": {"r63": 0.3, "r41": 0.29}, "refractive_indices_for_light_polarised": {"across c": 2.194, "along c": 2.23}}, "structure": {"cell": {"a": 5.198, "c": 11.248}, "sites": [["Ag", "1a", 0, 0, 0], ["Ga", "1b", 0.5, 0.5, 0.5], ["Al", "4m", 0, 0.5, 0.2605], ["S", "4n", 0.2408, 0.2408, 0.387], ["S", "4n", 0.2596, 0.2596, 0.8502]], "relaxed_in": "r²SCAN", "starting_structure": "a calculated one, made by putting other elements into a structure from the Materials Project or the Crystallography Open Database and relaxing it with the learned potential PET-OMat"}, "ground_state": {"method": "r²SCAN", "program": "dft", "energy_above_hull_meV_per_atom": 16, "magnetic_order": "none"}, "notes_on_the_results": {"notes": ["The electrons' response keeps r²SCAN's own gap, which is about 2.3 eV on its k-mesh, though a mesh can miss the band edges. The cell is clamped, as above its acoustic resonances, so the part that a piezoelectric strain adds is left out.", "The product n³r is largest for about the same light and field as r.", "The ratio of n³r to the clamped permittivity along the field is largest for about the same light and field as r."]}, "run_times": {"this_property": ["r²SCAN DFPT Raman tensors and χ⁽²⁾ with their ground state (14 atoms, 50 k-points, 144-point k-mesh for the field's response in a reduced basis): 6.1 min on 16 vCPUs (Intel Xeon).", "r²SCAN DFPT Γ-point phonons, permittivity and Born charges with their ground state (14 atoms, 64 k-points, 64-point k-mesh for the field's response in a reduced basis): 5.5 min on 16 vCPUs (AMD EPYC).", "Together these used 3.1 vCPU-hours."]}}